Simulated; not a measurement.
{"film": "amorphous In–Zn oxide (In:Zn = 1:3)", "defect": "an oxygen vacancy", "method": "Plane-wave PAW DFT in VASP 6.6.1, with the potentials In_d, Ga_d_GW, Zn, O and H, at 450 eV, in a periodic amorphous cell of about 72 metal atoms, made self-consistent at the one k-point (¼, ¼, ¼). Each run begins with a rough one in PBEsol, which in a charged cell gives a BRMIX warning, as it starts from neutral atoms. Every run is a single point at a structure that r²SCAN relaxed in our DFT code, in a cell that a learned potential had quenched. A defect's structure is a minimum from a search about one site. It needn't be the lowest there, nor its charge the stable one. The cell has one defect for about 100 O, and a uniform background cancels any charge. Its O are matched to the perfect film's by the least movement, which also names any vacant site, and a distance from the defect is from the nearest of that site and its H. The O K edge is the absorption of X-rays by one O's 1s electron, in the dipole approximation, as the mean of three polarisations. The cell is made self-consistent, without spin, with a whole 1s electron or half of one taken from that O and from the cell, in the meta-GGA r²SCAN or LAK. With that density held, the empty levels are found at four special k-points. A line's energy is its level, plus the cost in total energy of the whole hole in the same functional, plus one constant for each method, which puts crystalline ZnO's highest peak at 537.6 eV, the median of seven published spectra, which span 1.1 eV. Lines are Gaussians, 1 eV wide at half height, and there are no vibrations or excitations of a second electron. Everything is for 528 to 548 eV. The edge is where the cross-section first reaches 0.25 Mb, the mean energy is weighted by it, and a peak is a maximum that stands out by 3% of the highest. An initial-state shift is the depth of r²SCAN's 1s level with no hole, less the mean in the perfect cell. For that, the levels of the half of the atoms that lie furthest from the defect are aligned with the perfect cell's. The O is the hydroxyl's, or at a vacancy the one within 4 Å whose level the vacancy changes most, up or down. It's compared with the O at the same site of the perfect film. A film's spectrum would be the mean over all its O. The initial-state shifts aren't corrected for the charged defect's periodic images or background. In, Ga and Zn count as bonded to O within 2.65, 2.35 and 2.5 Å, and to H within 2.45, 2.2 and 2.25, and H to O within 1.3.", "film's_making": "The film is modelled by 7 cubic, periodic and stoichiometric cells of 153 atoms, with no surface and no hydrogen of their own. A learned potential cooled each from a melt, at 30 K/ps from 1,900 to 700 K, at no pressure. Most compositions were cooled more slowly, but those like this one then tend to crystallise. 3 more of this film's cells were dropped for beginning to crystallise. r²SCAN relaxed the cells to zero pressure, though a cube keeps a shear stress of about 1 GPa, and aged them: it put a vacancy (neutral, and +2) or a proton at each O, or a hydride beside each metal atom, relaxed, undid that and relaxed again, and kept any form that was over 0.04 eV lower with no O–O or metal–metal bond. A wider search can still find lower ones. A sputtered or ALD film isn't made so, and its structure may differ.", "known_errors": "At three sites in r²SCAN with a whole hole, a 3×3×3 mesh in place of the four k-points changed the cross-section by 1% on average, and moved the edge and peaks by at most 0.1 eV, though a faint peak can come or go. No larger cell was tried, and no second code has repeated a spectrum.", "lab_check": "Six measured peaks of crystalline β-Ga₂O₃, In₂O₃ and Mg(OH)₂ were compared with our nearest ones. On the scale that we had fixed beforehand, from the highest peaks of ZnO and MgO, r²SCAN's with a whole hole were 1.0 eV off on average, or 30% of the peaks' spacing, which misses our bar of 15%. That matched different peaks of MgO, so after seeing the spectra we set the scale here on ZnO alone. On it the miss is 0.5 eV (15%) with a whole hole in either functional, which is no fresh test. Half a hole does as well on the oxides, but gives no separate first peak in the hydroxide. The heights weren't checked, and we found no measured spectrum of a film like these or of a defect.", "series": "O K edges: oxygen vacancies in amorphous In–Zn oxide (In:Zn = 1:3)", "cell": {"name": "cell 4, site 100", "atoms_with_no_defect": "In18 Zn54 O81", "side_Å": 12.36, "film's_density_g/cm³": 6.03}, "charge": "+2", "metals_about_the_vacant_site_in_the_perfect_film": "InZn3", "atoms_within_4_Å_of_the_defect_or_described_below,_by_their_numbers_in_this_cell,_xyz_in_Å": "the vacant site: 0.00 0.00 0.00; O 84: -1.16 1.43 0.44; Zn 18: 0.84 1.72 0.51; Zn 49: -2.12 -0.22 0.89; O 96: 1.56 -1.03 -1.57; In 10: 0.45 0.49 -2.47; Zn 63: 0.95 -2.48 -0.56; O 120: 1.71 1.80 -1.25; O 144: 0.78 1.47 2.54; O 91: -2.90 -0.58 -0.95; O 132: -0.26 -1.56 2.68; O 108: -1.18 1.86 -2.41; Zn 36: -1.21 2.03 2.35; Zn 68: 3.19 0.26 -1.10; O 131: -0.72 -3.24 -0.90; Zn 64: -2.35 0.15 -2.73; In 13: -2.40 2.64 -0.87; Zn 52: 0.61 -0.18 3.62; O 110: -0.77 -1.00 -3.46; O 76: -2.77 -1.99 1.43; O 134: 3.54 1.19 0.82; Zn 26: 1.49 -2.47 2.55; O 113: -2.66 0.81 2.70; O 89: 2.06 -3.23 0.77; In 17: -2.76 -2.72 -0.61; O 123: 1.21 3.65 0.93; Zn 37: 2.82 0.99 2.64", "about_this_form": ["A wider search in r²SCAN has since found a lower form at this site and charge."], "O": "atom 96", "is": "the most changed O within 4 Å", "neighbours_(and_how_many_O_each_metal_has)": "Zn at 1.87 Å (3 O), Zn at 2.06 Å (5 O), In at 2.09 Å (5 O), Zn at 2.13 Å (5 O)", "from_the_defect_Å": 2.45, "in_the_perfect_film": "Zn at 1.99 Å (5 O), Zn at 2.04 Å (4 O), Zn at 2.08 Å (4 O), In at 2.19 Å (6 O)", "moved_from_there_Å": 0.4, "initial-state_shift_in_r²SCAN_eV": 0.18, "of_which_the_change_from_the_perfect_film_eV": 0.71, "absorption_in_the_perfect_film": {"cross-section_in_Mb_at_every_0.5_eV_from_528_eV": {"r²SCAN, whole hole": "0.00 0.00 0.00 0.00 0.02 0.05 0.12 0.23 0.37 0.58 0.86 0.96 0.85 0.76 0.70 0.65 0.68 0.81 0.88 0.79 0.73 0.74 0.70 0.61 0.55 0.48 0.47 0.45 0.40 0.38 0.36 0.36 0.42 0.47 0.49 0.47 0.39 0.36 0.37 0.36 0.36", "r²SCAN, half a hole": "0.00 0.00 0.01 0.02 0.05 0.11 0.19 0.26 0.37 0.59 0.86 0.96 0.90 0.83 0.74 0.68 0.74 0.95 1.02 0.96 0.94 0.96 0.88 0.78 0.68 0.64 0.61 0.54 0.50 0.43 0.40 0.45 0.52 0.57 0.60 0.52 0.47 0.45 0.44 0.43 0.42", "LAK, whole hole": "0.00 0.00 0.00 0.00 0.02 0.06 0.13 0.24 0.39 0.62 0.88 0.92 0.79 0.72 0.67 0.62 0.67 0.79 0.83 0.74 0.69 0.69 0.66 0.59 0.53 0.47 0.46 0.44 0.38 0.37 0.35 0.36 0.42 0.46 0.47 0.45 0.38 0.35 0.36 0.35 0.35"}, "peaks_in_eV_(and_Mb)": {"r²SCAN, whole hole": "533.4 (0.96), 536.9 (0.88), 545.1 (0.49)", "r²SCAN, half a hole": "533.4 (0.96), 536.9 (1.03), 544.9 (0.60)", "LAK, whole hole": "533.3 (0.94), 536.9 (0.84), 545.1 (0.47)"}, "edge_eV": {"r²SCAN, whole hole": 531.58, "r²SCAN, half a hole": 531.4, "LAK, whole hole": 531.54}, "mean_energy_eV": {"r²SCAN, whole hole": 538.58, "r²SCAN, half a hole": 538.77, "LAK, whole hole": 538.55}}, "absorption_with_the_defect": {"cross-section_in_Mb_at_every_0.5_eV_from_528_eV": {"r²SCAN, whole hole": "0.00 0.00 0.00 0.00 0.01 0.04 0.11 0.21 0.36 0.58 0.85 1.00 0.94 0.86 0.81 0.69 0.60 0.61 0.57 0.55 0.57 0.56 0.56 0.60 0.59 0.58 0.63 0.65 0.62 0.55 0.49 0.45 0.40 0.38 0.38 0.40 0.44 0.43 0.38 0.36 0.35", "r²SCAN, half a hole": "0.00 0.00 0.00 0.01 0.03 0.08 0.16 0.27 0.41 0.58 0.80 1.00 1.03 0.98 0.90 0.80 0.76 0.70 0.69 0.68 0.63 0.63 0.70 0.71 0.69 0.72 0.75 0.77 0.74 0.69 0.64 0.56 0.49 0.44 0.44 0.49 0.51 0.47 0.45 0.44 0.40", "LAK, whole hole": "0.00 0.00 0.00 0.00 0.01 0.06 0.13 0.24 0.41 0.66 0.90 0.96 0.84 0.79 0.76 0.65 0.59 0.59 0.53 0.53 0.55 0.54 0.54 0.57 0.55 0.54 0.60 0.63 0.61 0.54 0.47 0.44 0.40 0.37 0.36 0.39 0.44 0.42 0.37 0.35 0.34"}, "peaks_in_eV_(and_Mb)": {"r²SCAN, whole hole": "533.5 (1.00), 541.4 (0.65), 546.1 (0.45)", "r²SCAN, half a hole": "533.8 (1.04), 541.5 (0.78), 545.8 (0.51)", "LAK, whole hole": "533.3 (0.97), 539.6 (0.57), 541.5 (0.63), 546.1 (0.44)"}, "edge_eV": {"r²SCAN, whole hole": 531.66, "r²SCAN, half a hole": 531.4, "LAK, whole hole": 531.52}, "mean_energy_eV": {"r²SCAN, whole hole": 538.76, "r²SCAN, half a hole": 538.9, "LAK, whole hole": 538.68}}, "change_from_the_perfect_film_eV": {"edge": {"r²SCAN, whole hole": 0.07, "r²SCAN, half a hole": -0.01, "LAK, whole hole": -0.02}, "mean energy": {"r²SCAN, whole hole": 0.18, "r²SCAN, half a hole": 0.14, "LAK, whole hole": 0.13}}, "run_times": ["r²SCAN ground state, with core levels and field gradients, in VASP, 2 runs (152 to 153 atoms): 417 to 585 s each on 16 vCPUs (AMD EPYC).", "r²SCAN single point with a core hole, and its absorption at that density, in VASP, 2 runs (152 to 153 atoms): 1,572 to 1,661 s each on 16 vCPUs (AMD EPYC, Intel Xeon).", "r²SCAN single point with half a core hole, and its absorption at that density, in VASP, 2 runs (152 to 153 atoms): 982 to 1,418 s each on 16 vCPUs (AMD EPYC).", "LAK single point with a core hole, and its absorption at that density, in VASP, 2 runs (152 to 153 atoms): 1,248 to 1,906 s each on 16 vCPUs (AMD EPYC, Intel Xeon).", "LAK ground state, with core levels and field gradients, in VASP, 2 runs (152 to 153 atoms): 445 to 448 s each on 16 vCPUs (AMD EPYC)."]}